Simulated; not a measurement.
{"formula": "ZnSe", "space_group": "P6_3mc", "property": "point defect", "of": {"defect": "O on Se's site"}, "method": {"name": "HSE06 supercell at one k-point, with the atoms held where r²SCAN left them after a search in PBEsol, and corrected for its size", "program": "VASP 6.6.1, with our DFT code for the band gap and the permittivities, and pydefect 0.10.1 for the correction", "known_error": "This sort of defect wasn't checked systematically, but donors' levels deeper than 0.1 eV were 0.3 eV from measured ones on average, and anion vacancies' 0.5 eV."}, "notes": ["Charges from +2 to −2 were calculated, in a supercell of 48 atoms whose images lie 10.4 Å apart. There, at one mean-value k-point, away from Γ, VASP relaxed 15 defect structures with PBEsol, and then, with r²SCAN, the best at each charge that the defect held. A relaxation stops, often at its first step in the second functional, once it is predicted to gain under 4 meV more in the first or 8 meV in the second, and that gain is counted. One that runs out of steps may have up to 50 meV left. The size correction (after Kumagai and Oba) uses a static permittivity of 9.1 to 9.6 by axis.", "An electron that might trap itself beside it wasn't sought. Only the nearest neighbours are listed, so longer bonds may be left out.", "The remaining notes are on the crystal's structure and ground state.", "The gap in r²SCAN is typically 20 to 30% too narrow, by our tests."], "caution": "Some of these results are doubtful; see the notes after them.", "structure": {"cell": {"a": 4, "c": 6.57}, "sites": [["Zn", "2b", "1/3", "2/3", 0], ["Se", "2b", "1/3", "2/3", 0.374]], "relaxed_in": "r²SCAN", "starting_structure": "a measured one from the Crystallography Open Database"}, "values": {"host_band_gap_eV": 2.46, "stable_charges": [0], "transition_levels": []}, "ground_state": {"method": "r²SCAN", "program": "our DFT code", "energy_above_hull_meV_per_atom": 0, "magnetic_order": "none"}, "notes_on_the_results": {"notes": ["VASP then ran HSE06 on two of the defect's structures and on the perfect cell, with the atoms held. Those are the states that were stable in r²SCAN or might become so, and the hybrid hasn't tested any other charge. The valence-band top is the perfect cell's highest level, moved by r²SCAN's step from its k-point to the true top, and the gap of 2.5 eV is HSE06's by our DFT code.", "The defect is neutral at every Fermi level, with no level found in the gap. No positive state was found to be stable in the gap. No negative state was found to be stable in the gap (though the crossing (0/−1) lies only 0.48 eV inside the conduction band).", "Counting from the valence-band top, the study from r²SCAN's energies, in the same gap, has no level in the gap.", "At a charge of 0, it has 4 Zn at 2.08 Å, where Se had 4 Zn at 2.45 Å.", "HSE06 often makes so wide a gap too narrow, by a few tenths of an eV or, in the widest, by over 2 eV, so levels may lie further from one edge or both than is given, and one just inside the true gap may be missed.", "Another form of this crystal is 4 meV per atom lower, so this one may be unstable to a distortion that this supercell can't hold."]}, "run_times": {"this_property": ["Our DFT code, r²SCAN single point (4 atoms, 144 k-points): 6 s on 4 vCPUs (AMD EPYC).", "Our DFT code, HSE06 single point (4 atoms, 144 k-points): 9 s on 16 vCPUs (AMD EPYC).", "Our DFT code, r²SCAN single point with band energies (4 atoms, 245 k-points, bands at 4 k-points): 7 s on 4 vCPUs (AMD EPYC).", "Our DFT code, r²SCAN DFPT Γ-point phonons, permittivity and Born charges with their ground state (4 atoms, 196 k-points, further k-points of its own for the field's response): 37 s on 4 vCPUs (AMD EPYC).", "pydefect, finite-size charge corrections, 17 runs: 2 to 3 s each on 4 vCPUs, summing to 40 s.", "Its runs, timed or not, include those on the perfect crystal, and the semilocal search for the defect's structures."]}}